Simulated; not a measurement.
{"what": "the W 4f XPS line, atom by atom", "series": ["the W 4f line in this stack, by the atom's bonds and depth, with typical atoms of the commonest and the most unlike bondings", "the W 4f line of W in each bonding at an interface, from that of the W electrode there, by the stack"], "stack": "orthorhombic Hf₀.₅Zr₀.₅O₂ between W(001) electrodes", "model": "The clean cell has 258 atoms and an area of 133 Å², with sides of 11.4 and 11.7 Å. It repeats the electrode and the oxide with no vacuum, so it's a shorted capacitor with two interfaces, whose outer planes of metal are 18.3 Å apart. The electrode is 6 atomic planes of bcc W(001). It's strained by +3.0% and −1.2% in the plane, to fit the oxide, which has r²SCAN's lattice. The oxide has its exact formula, with no further oxygen for the electrode. Its interior is polarised across the layers, from interface 2 towards interface 1, and its planes of Hf and Zr alternate. From interface 1 to 2, its planes of 10 cations have 10, 20, 20, 20, 20, 18 and 12 O atoms before, between and after them. At interface 2 the electrode has drawn O outwards, so that the oxide's outer layers there are rebuilt and have O vacancies of their own. The learned potential PET-MAD annealed its faces from 2200 K, with springs that kept the electrode whole and the layers from mixing. r²SCAN took the lowest of 3 such stacks, tried 14 local disturbances on it (none of the last round lowered it by over 0.06 eV), and relaxed its atoms and period. It is one model, and a real interface has many structures.", "method": "XPS binding energies by ΔSCF in VASP 6.6.1, with plane waves to 420 eV and PAW potentials, in the meta-GGA r²SCAN, the meta-GGA LAK and the GGA PBEsol, each self-consistent. A binding energy is the total energy with one core electron taken from one atom, less the ground state's, with the atoms held. The valence electrons relax about the hole. The hole is spherical and has no spin, and the other core electrons are frozen, so there are no multiplets, spin–orbit splittings, satellites or widths. The structures were relaxed beforehand in our DFT code's r²SCAN. The runs have the one k-point (¼, ¼, 0), 0.2 eV of Gaussian smearing and no spin. The electron goes to the Fermi level, so the cell stays neutral. The hole's periodic images are removed by this study's own model of a Gaussian charge between grounded plates, with the oxide's calculated optical permittivity. The metal's electrons screen the hole, partly on its own atom, whose gain is counted in the bands within about 1 eV of the Fermi level. Holes are made only in the metal and within about 5.5 Å of it, since in so small a cell a further one and its images can pull the oxide's conduction band down to the Fermi level. The PAW files are Hf_sv_GW, O, W_sv_GW and Zr_sv. Where mixing didn't settle, a run went on by direct minimisation, and any error from FEXCP is that first try's.", "known_errors": "Against measurements, this study's HSE06 values (r²SCAN's at metals) were off on average by 0.32 eV (28.4%) in 55 shifts of atoms at interfaces or defects (with the right sign in 50 of the 51 of 0.3 eV or more), 0.33 eV (12.1%) in 16 shifts between layers (with the right sign in 16 of the 16 of 0.3 eV or more) and 0.42 eV (42% of a typical shift of 1 eV) in 38 lines counted from another element's or from a metal's Fermi level. Our marks are 25% with nine right signs in ten for each of the first two groups, and 0.5 eV for the third. By those, the first misses. Without GeO₂'s values, whose miss led us to change Ge's PAW file, the first group was 0.29 eV (26.6%) off, and the first misses. 49 more measured values have no calculated one. A measured peak's assignment to a bonding is itself often inferred, and some were measured on another shell, as Ga's and Ge's 3d. Of the shifts in the first two groups, W's 3 were 0.08 eV (22%) off, too small. As a test of the frozen core, HSE06's shifts between gas molecules were set against all-electron ΔSCF in PySCF: W 4f was, in one shift, 0.20 eV (5%) too large. The oxide's binding energies include this model's interface dipole, and are probably too high: against 18 measurements, such stacks' barriers for electrons in our DFT code's HSE06 were 0.8 eV off on average (25%) with oxidised interfaces and 1.3 eV (42%) with stoichiometric ones, mostly too low. In r²SCAN, in two stacks on Ru, a 4 × 4 mesh of k-points lowered the metal's line by 0.12 to 0.13 eV, which can be most of a metal atom's shift, and six of the oxide's by up to 0.06 eV (6% of a shift of 1 eV). In four stacks, twice the area moved eight of the oxide's lines by −0.07 to +0.12 eV. It raised most those whose hole draws part of an electron into the oxide, as happens where the barrier is low. ", "conventions": "A shift is positive where the binding energy is higher, and counts from a layer's mean line in the clean stack: W 4f from that of the electrode. A mean line is that of the layer's regular inner atoms, with their mean initial state and the mean screening of up to three of them. In the oxide they are those 3 to 5.5 Å from the metal, which screens them more than it would a thick film, and so unevenly that this zero is uncertain by a few tenths of an eV. A shift's initial-state part is that of the core's Kohn–Sham level in the ground state, and its final-state part is the rest, which comes from how the hole is screened. Each binding energy is calculated as a difference from the same line in a gas, and put on an absolute scale by the measured W 4f₇/₂ at 37.92 eV in W(CO)₆ (as given in Chen, Lawrence Berkeley Laboratory preprint LBL-11443, 1980). A shift uses no measured value. Bader charges are our DFT code's, in r²SCAN, without the hole. Atoms keep their numbers in the clean stack. A depth counts from the plane that divides two layers, which an interface's own atoms can lie on either side of.", "mean_lines": [{"line": "W 4f", "layer": "electrode", "inner_atoms": 26, "of_which_a_hole_counts_in_the_mean": 1, "shift_eV": "the zero", "W 4f₇/₂ binding energy from the Fermi level, eV": {"r²SCAN": 30.96, "LAK": 31.01, "PBEsol": 31.04}, "standard_deviation_of_their_initial_state_shifts_in_PBEsol_eV": 0.03}], "atoms_with_a_hole": [{"atom": "W59", "place": "1.4 Å into the electrode from the electrode's outer plane at interface 1", "bonds_angstrom": {"W70": 2.588, "W75": 2.695, "W66": 2.742, "W49": 2.762, "W45": 2.791, "W44": 2.822, "W40": 2.84, "W71": 3.019, "W60": 3.055, "W33": 3.163, "W65": 3.178, "W54": 3.18, "W55": 3.258}, "bader_charge": 0.01, "W 4f shift, eV": {"r²SCAN": -0.09, "LAK": -0.07, "PBEsol": -0.11}, "parts_of_PBEsol's_shift_eV": {"initial_state": -0.12, "final_state": 0.01}, "W 4f₇/₂ binding energy from the Fermi level, eV": {"r²SCAN": 30.87, "LAK": 30.94, "PBEsol": 30.93}}, {"atom": "W58", "place": "1.4 Å into the electrode from the electrode's outer plane at interface 1", "bonds_angstrom": {"W69": 2.651, "W78": 2.678, "W73": 2.742, "W74": 2.755, "W48": 2.789, "W43": 2.802, "W47": 2.817, "W52": 2.841, "W57": 3.141, "W65": 3.165, "W32": 3.178, "W62": 3.201, "W63": 3.294, "Hf90": 3.47}, "bader_charge": 0.04, "W 4f shift, eV": {"r²SCAN": 0.03, "LAK": 0.04, "PBEsol": 0.02}, "parts_of_PBEsol's_shift_eV": {"initial_state": -0.02, "final_state": 0.04}, "W 4f₇/₂ binding energy from the Fermi level, eV": {"r²SCAN": 31.0, "LAK": 31.05, "PBEsol": 31.05}}, {"atom": "W74", "place": "in the electrode's outer plane at interface 1", "bonds_angstrom": {"O86": 2.245, "W53": 2.599, "W62": 2.688, "W65": 2.741, "W58": 2.755, "W67": 3.039, "W48": 3.08, "W78": 3.342, "W73": 3.346, "Hf90": 3.369}, "bader_charge": -0.11, "W 4f shift, eV": {"r²SCAN": -0.3, "LAK": -0.31, "PBEsol": -0.28}, "parts_of_PBEsol's_shift_eV": {"initial_state": -0.09, "final_state": -0.19}, "W 4f₇/₂ binding energy from the Fermi level, eV": {"r²SCAN": 30.66, "LAK": 30.7, "PBEsol": 30.76}}, {"atom": "W77", "place": "in the electrode's outer plane at interface 1", "bonds_angstrom": {"O88": 2.166, "W55": 2.664, "W61": 2.681, "W64": 2.728, "W62": 2.736, "W67": 2.883, "W51": 3.066, "W73": 3.293, "W70": 3.34}, "bader_charge": -0.01, "W 4f shift, eV": {"r²SCAN": -0.29, "LAK": -0.31, "PBEsol": -0.26}, "parts_of_PBEsol's_shift_eV": {"initial_state": -0.09, "final_state": -0.17}, "W 4f₇/₂ binding energy from the Fermi level, eV": {"r²SCAN": 30.67, "LAK": 30.7, "PBEsol": 30.78}}, {"atom": "W71", "place": "in the electrode's outer plane at interface 1", "bonds_angstrom": {"W56": 2.547, "W55": 2.727, "W72": 2.729, "Hf95": 2.801, "W60": 2.815, "W59": 3.019, "Hf94": 3.182, "W45": 3.185, "W67": 3.229, "W70": 3.27}, "bader_charge": -0.65, "W 4f shift, eV": {"r²SCAN": -0.4, "LAK": -0.37, "PBEsol": -0.39}, "parts_of_PBEsol's_shift_eV": {"initial_state": -0.25, "final_state": -0.14}, "W 4f₇/₂ binding energy from the Fermi level, eV": {"r²SCAN": 30.57, "LAK": 30.63, "PBEsol": 30.65}}, {"atom": "W76", "place": "in the electrode's outer plane at interface 1", "bonds_angstrom": {"O88": 2.174, "O83": 2.177, "W61": 2.746, "W64": 2.748, "W63": 2.775, "W60": 2.844, "W75": 3.157, "W50": 3.182, "W78": 3.246}, "bader_charge": 0.46, "W 4f shift, eV": {"r²SCAN": 0.22, "LAK": 0.21, "PBEsol": 0.23}, "parts_of_PBEsol's_shift_eV": {"initial_state": 0.41, "final_state": -0.18}, "W 4f₇/₂ binding energy from the Fermi level, eV": {"r²SCAN": 31.19, "LAK": 31.22, "PBEsol": 31.27}}, {"atom": "W67", "place": "in the electrode's outer plane at interface 1", "bonds_angstrom": {"O84": 2.037, "W62": 2.597, "W55": 2.751, "W77": 2.883, "W53": 2.918, "W56": 3.021, "W74": 3.039, "W71": 3.229, "W41": 3.266}, "bader_charge": 0.34, "W 4f shift, eV": {"r²SCAN": 0.28, "LAK": 0.32, "PBEsol": 0.24}, "parts_of_PBEsol's_shift_eV": {"initial_state": 0.46, "final_state": -0.22}, "W 4f₇/₂ binding energy from the Fermi level, eV": {"r²SCAN": 31.25, "LAK": 31.33, "PBEsol": 31.28}}, {"atom": "W9", "place": "in the electrode's outer plane at interface 2", "bonds_angstrom": {"W24": 2.583, "W8": 2.695, "W20": 2.707, "W12": 2.815, "W25": 2.841, "W21": 2.949, "Zr239": 3.104, "W35": 3.158, "W10": 3.407, "W5": 3.443}, "bader_charge": -0.36, "W 4f shift, eV": {"r²SCAN": -0.29, "LAK": -0.28, "PBEsol": -0.27}, "parts_of_PBEsol's_shift_eV": {"initial_state": -0.11, "final_state": -0.16}, "W 4f₇/₂ binding energy from the Fermi level, eV": {"r²SCAN": 30.67, "LAK": 30.73, "PBEsol": 30.77}}, {"atom": "W3", "place": "in the electrode's outer plane at interface 2", "bonds_angstrom": {"O257": 1.996, "W25": 2.65, "W18": 2.661, "W15": 2.662, "W19": 2.671, "W12": 3.066, "W29": 3.066, "W4": 3.171, "W10": 3.265, "W7": 3.318}, "bader_charge": 0.36, "W 4f shift, eV": {"r²SCAN": -0.04, "LAK": -0.03, "PBEsol": -0.05}, "parts_of_PBEsol's_shift_eV": {"initial_state": 0.16, "final_state": -0.21}, "W 4f₇/₂ binding energy from the Fermi level, eV": {"r²SCAN": 30.92, "LAK": 30.98, "PBEsol": 30.98}}, {"atom": "W15", "place": "1.5 Å into the electrode from the electrode's outer plane at interface 2", "bonds_angstrom": {"W3": 2.662, "W1": 2.693, "W10": 2.713, "W4": 2.715, "W30": 2.777, "W29": 2.8, "W27": 2.801, "W36": 2.807, "W25": 3.121, "W16": 3.131, "W41": 3.201, "W19": 3.226, "W22": 3.271, "Zr245": 3.58}, "bader_charge": 0.08, "W 4f shift, eV": {"r²SCAN": 0.05, "LAK": 0.06, "PBEsol": 0.03}, "parts_of_PBEsol's_shift_eV": {"initial_state": -0.02, "final_state": 0.05}, "W 4f₇/₂ binding energy from the Fermi level, eV": {"r²SCAN": 31.01, "LAK": 31.07, "PBEsol": 31.06}}, {"atom": "W30", "place": "3.1 Å into the electrode from the electrode's outer plane at interface 2", "bonds_angstrom": {"W42": 2.701, "W20": 2.731, "W45": 2.737, "W46": 2.742, "W41": 2.747, "W15": 2.777, "W19": 2.784, "W16": 2.809, "W4": 3.116, "W29": 3.122, "W31": 3.147, "W56": 3.148, "W34": 3.247, "W27": 3.255}, "bader_charge": 0.02, "W 4f shift, eV": {"r²SCAN": 0.01, "LAK": 0.01, "PBEsol": 0.01}, "parts_of_PBEsol's_shift_eV": {"initial_state": 0.01, "final_state": 0.0}, "W 4f₇/₂ binding energy from the Fermi level, eV": {"r²SCAN": 30.97, "LAK": 31.02, "PBEsol": 31.05}}], "agreement_of_the_functionals_on_those_shifts": {"margin": 0.1, "all methods": {"on_each_atom's_sign": {"agree": 6, "disagree": 0, "too_close_to_tell": 5}, "on_each_pair's_order": {"agree": 40, "disagree": 0, "too_close_to_tell": 15}}, "LAK against r²SCAN": {"on_each_atom's_sign": {"agree": 6, "disagree": 0, "too_close_to_tell": 5}, "on_each_pair's_order": {"agree": 40, "disagree": 0, "too_close_to_tell": 15}, "mean_difference": 0.00818, "mean_absolute_difference_as_percent_of_the_mean_size": 8.5, "mean_absolute_difference_in_changes_between_atoms_as_percent_of_their_mean_size": 7.9}, "PBEsol against r²SCAN": {"on_each_atom's_sign": {"agree": 6, "disagree": 0, "too_close_to_tell": 5}, "on_each_pair's_order": {"agree": 42, "disagree": 0, "too_close_to_tell": 13}, "mean_difference": -0.000909, "mean_absolute_difference_as_percent_of_the_mean_size": 9.5, "mean_absolute_difference_in_changes_between_atoms_as_percent_of_their_mean_size": 9.5}}, "PBEsol's initial-state shifts of all the W atoms, with no hole": [{"layer": "electrode", "bonded_to": "eight W and two Hf", "atoms": 1, "mean_eV": -0.25}, {"layer": "electrode", "bonded_to": "seven W, one Hf and one O", "atoms": 1, "mean_eV": 0.27}, {"layer": "electrode", "bonded_to": "eight W, one Hf and one O", "atoms": 2, "mean_eV": 0.02, "range_eV": [-0.09, 0.13]}, {"layer": "electrode", "bonded_to": "13 W and one Hf", "atoms": 1, "mean_eV": -0.02}, {"layer": "electrode", "bonded_to": "seven W and two O", "atoms": 1, "mean_eV": 0.41}, {"layer": "electrode", "bonded_to": "seven W and one O", "atoms": 1, "mean_eV": -0.07}, {"layer": "electrode", "bonded_to": "eight W and one O", "atoms": 9, "mean_eV": 0.25, "range_eV": [-0.09, 0.46]}, {"layer": "electrode", "bonded_to": "nine W and one O", "atoms": 10, "mean_eV": 0.06, "range_eV": [-0.21, 0.3]}, {"layer": "electrode", "bonded_to": "twelve W", "atoms": 4, "mean_eV": -0.07, "range_eV": [-0.14, -0.02]}, {"layer": "electrode", "bonded_to": "13 W", "atoms": 20, "mean_eV": -0.12, "range_eV": [-0.29, 0.06]}, {"layer": "electrode", "bonded_to": "14 W", "atoms": 26, "mean_eV": 0.0, "range_eV": [-0.06, 0.06]}, {"layer": "electrode", "bonded_to": "13 W and one Zr", "atoms": 1, "mean_eV": -0.02}, {"layer": "electrode", "bonded_to": "nine W and one Zr", "atoms": 1, "mean_eV": -0.11}], "median minutes for one hole on 32 CPUs, with each functional starting from the last one's orbitals": {"PBEsol": 20.0, "r²SCAN": 13.7, "LAK": 12.1}, "run_times": ["single points of the ground state in VASP, in PBEsol, then r²SCAN, then LAK (258 atoms): 1,682 s on 32 vCPUs (AMD EPYC).", "single points with a core hole in VASP, in PBEsol, then r²SCAN, then LAK, 11 runs (258 atoms): 1,765 to 9,038 s each on 32 vCPUs (AMD EPYC, Intel Xeon)."]}